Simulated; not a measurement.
{"formula": "MgHf5Rh6", "space_group": "Immm", "property": "optical response and colour of a metal", "method": {"name": "r²SCAN", "program": "dft", "known_error": "In our tests on 21 metals, its reflectance near 633 nm missed the measured one by 4 percentage points in the median, but by 19 to 28 in copper, TiN and AuAl₂, and in an earlier test by 38 in VN."}, "notes": ["The spectrum is that of independent particles, without local fields or spin–orbit coupling. The free electrons' damping isn't calculated, but taken as 0.1 eV. The transitions between bands are smeared by 0.1 eV, and their lifetimes, which would smooth peaks and dips, are left out.", "A reflectance is a flat surface's at normal incidence, and the colour is that of its mirror reflection in daylight. They and ε are means over polarisations. The film is free-standing and has that mean ε, and the sunlight is AM1.5G. The sphere is far smaller than the wavelength, and a value for a range is a mean over photon energy. The dip is the lowest clear local minimum from 390 to 750 nm, and its place is only rough.", "The lowest plasmon is taken as the first energy at which ε₁ rises through zero with an ε₂ under 2, or under 5 if that zero is sharp. The strongest peak of energy loss can lie far higher. Over 8 eV ε₁ often grazes zero, so the plasmon can be many eV wide, and another zero could have counted. Its energy hasn't been tested against measurement."], "structure": {"cell": {"a": 4.636, "b": 6.266, "c": 13.973}, "sites": [["Mg", "2a", 0, 0, 0], ["Hf", "2d", 0.5, 0, 0.5], ["Hf", "4i", 0, 0, 0.3345], ["Hf", "4j", 0.5, 0, 0.1613], ["Rh", "4h", 0, 0.2426, 0.5], ["Rh", "8l", 0, 0.2534, 0.1716]], "relaxed_in": "r²SCAN", "starting_structure": "a calculated one from the Alexandria database"}, "values": {"unscreened_plasma_energy_of_free_electrons_eV": 4.02, "least_unscreened_plasma_energy_over_polarisations_eV": 2.91, "polarisation_of_plasmon_and_onset": "along a", "lowest_plasmon_eV": 12.83, "interband_onset_eV": null, "reflectance_percent": {"450 nm": 35, "550 nm": 35, "633 nm": 47, "650 nm": 49}, "permittivity_at_633_nm": {"ε1": -1.4, "ε2": 11}, "dip_in_reflectance": {"wavelength_nm": 510, "reflectance_percent": 34}, "interband_ε2": {"0.5 eV": 79, "0.75 eV": 34, "1 eV": 20, "1.25 eV": 15, "1.5 eV": 14, "2 eV": 10, "3 eV": 11, "5 eV": 13}, "plasmonic_quality_−ε1/ε2_at_633_nm": 0.13, "colour_CIELAB": {"L*": 68, "a*": 9, "b*": 3, "C*": 9}, "sunlight_absorbed_by_an_opaque_piece_percent": 43, "daylight_through_a_10_nm_film_percent": 43, "width_of_hyperbolic_range_eV": 0.0, "absorption_of_a_small_sphere_in_water_um2_per_um3": {"400 to 700 nm": 17, "700 to 1350 nm": 7.4}, "mean_interband_ε2_from_800_to_2500_nm": 27}, "ground_state": {"method": "r²SCAN", "program": "dft", "energy_above_hull_meV_per_atom": 41, "magnetic_order": "none"}, "notes_on_the_results": {"notes": ["The free electrons' plasma energy is 4.02 eV (4.8 along a, 2.9 along b and 4.2 along c). The plasmon is given for light polarised along a, where the crystal conducts best. That polarisation's ε₁ first rises through zero at 2.10 eV, but with an ε₂ of 7.2 that is too damped to count as a plasmon. The lowest zero that is sharp, or has little loss, is the plasmon at 12.83 eV.", "Up to 8 eV, the mean ε₂ of the transitions between bands has a local peak of 17 at 4.4 eV. For light polarised along a, the ε₂ of the transitions between bands is already over 1 at 0.3 eV, the lowest energy that is looked at, so no onset is given. A clear window, in which it stays under 1 just above the plasmon, is looked for only where the plasmon lies under 5 eV.", "At 633 nm, depending on the polarisation, it reflects 44% along a, 50% along b and 46% along c, a contrast of 7 points by the unrounded values.", "Between 0.5 and 5 eV, a small sphere of it in water absorbs with its most prominent peak at 2.12 eV, where its cross-section for each volume is 22 μm² per μm³ and ε is 0.26 + 7.0i for the polarisation that absorbs most. By 5 eV that cross-section has risen further, to 40. The sphere's plasmon needs ε₁ near −3.5 and a small ε₂.", "From 1.34 eV to 1.67 eV, ε₁ is negative for one polarisation and positive for another, and that is the widest of several such stretches. But to count as hyperbolic it has to be larger in size than ε₂ in both, and no such range is 0.05 eV wide. Within that stretch it comes nearest at 1.48 eV, where ε is −11 + 11i along a, 3.0 + 21i along b and −10 + 12i along c."]}, "run_times": {"this_property": ["r²SCAN single point with independent-particle optics (12 atoms, 320 k-points, 160-point k-mesh for the optics, 239 bands, k·p interpolation between the k-points): 4.3 min on 4 vCPUs (Intel Xeon)."]}}